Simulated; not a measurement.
{"formula": "KAgSn2Br6", "space_group": "P1", "property": "Mössbauer parameters", "of": {"nucleus": "119Sn"}, "method": {"name": "r²SCAN+rVV10", "program": "dft", "known_error": "In our tests its isomer shifts missed 27 measured ones by 0.12 mm/s on average, and its splittings were typically a quarter off, and too large for tin(II)."}, "notes": ["The parameters are for atoms at rest. Velocities are for the γ ray of 23.87 keV. The splitting has the sign of eQVzz, for the excited level's tabulated quadrupole moment Q of −132 mb (Stone, IAEA, INDC(NDS)-0833, 2021). A site's number counts its element's sites in the structure's order.", "The isomer shift is against CaSnO₃ or SnO₂, from the density at the nucleus by a straight line that is fitted to the measured shifts of 27 sites. How well it ranks similar crystals hasn't been tested.", "Spin–orbit coupling is left out, which can move the gradients at and beside Sn. In our tests it moved some heavy elements' by next to nothing, and Bi's in Bi₂Se₃ by over half.", "The remaining notes are on the crystal's structure and ground state.", "r²SCAN+rVV10 puts Cu's and Ag's filled d levels too high, so such a compound's gap is typically 1 to 2 eV too narrow, and can close.", "With spin–orbit coupling a gap in r²SCAN+rVV10 is usually too narrow, so it needn't be nearer the real one than the gap without."], "caution": "The crystal's structure or ground state is in some doubt; see the notes after the results.", "structure": {"cell": {"a": 6.613, "b": 7.854, "c": 6.913, "alpha": 74.48, "beta": 70.36, "gamma": 71.61}, "sites": [["K", "1a", 0, 0, 0], ["Ag", "1a", 0.4326, 0.5016, 0.6067], ["Sn", "1a", 0.2368, 0.2973, 0.2546], ["Sn", "1a", 0.7521, 0.7703, 0.6563], ["Br", "1a", 0.01, 0.4252, 0.7564], ["Br", "1a", 0.1422, 0.8851, 0.5045], ["Br", "1a", 0.3685, 0.599, 0.9887], ["Br", "1a", 0.6092, 0.2123, 0.3832], ["Br", "1a", 0.4803, 0.1009, 0.951], ["Br", "1a", 0.7552, 0.6712, 0.3072]], "relaxed_in": "r²SCAN+rVV10", "starting_structure": "a calculated one from the Alexandria database"}, "values": {"sites": {"Sn1": {"isomer_shift_mm_per_s": 3.73, "quadrupole_splitting_mm_per_s": 0.96, "Vzz_1e21_V_per_m2": -11.5, "asymmetry": 0.21, "Vzz_axis": "at 44° to its shortest bond (to Br)"}, "Sn2": {"isomer_shift_mm_per_s": 3.81, "quadrupole_splitting_mm_per_s": 0.7, "Vzz_1e21_V_per_m2": -8.05, "asymmetry": 0.54, "Vzz_axis": "at 47° to its shortest bond (to Br)"}}, "mean_isomer_shift_mm_per_s": 3.77}, "ground_state": {"method": "r²SCAN+rVV10", "program": "dft", "energy_above_hull_meV_per_atom": 52, "magnetic_order": "none"}, "notes_on_the_results": {"notes": ["By Löwdin's projections, Sn1's valence shell holds 1.89 s and 1.55 p electrons, of which the p orbital along the axis of Vzz holds 0.61 electrons, and the two across it 0.47 each on average; Sn2's valence shell holds 1.90 s and 1.55 p electrons, of which the p orbital along the axis of Vzz holds 0.58 electrons, and the two across it 0.48 each on average. These counts move charge from anions to cations, so they compare only between sites with like neighbours, and to about 0.03 electron. In our tests an imbalance of under 0.2 electron followed the gradient poorly. In a few test crystals an s electron was worth about +3.6 mm/s of shift, and a p electron −0.4.", "The remaining notes are on the crystal's structure and ground state.", "The crystal's relaxation moved far from the starting structure."]}, "run_times": {"this_property": ["r²SCAN+rVV10 single point with electric field gradients (10 atoms, 144 k-points): 15 s on 16 vCPUs (Intel Xeon).", "r²SCAN+rVV10 single point (10 atoms, 144 k-points): 20 s on 16 vCPUs (Intel Xeon).", "Together these used 9.3 vCPU-minutes."]}}